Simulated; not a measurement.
{"formula": "LuBiO4", "space_group": "P2_1/c", "property": "dielectric response", "method": {"name": "r²SCAN perturbation theory, at 0 K", "program": "dft", "known_error": "In our tests of r²SCAN on salts of Pb or Bi, without spin–orbit coupling, the static permittivity was typically 17% from the measured one and up to 68% (12 crystals), and no electronic permittivity under 10 was compared with a measurement."}, "notes": ["The indices and the reflectance, at normal incidence, hold well below the gap and above the vibrations, and the polarisability is by Clausius and Mossotti's relation. A single permittivity is a mean over directions, and the single index and the reflectance follow from the mean electronic permittivity. The principal indices are listed lowest first, and the birefringence is their spread.", "Tensors have x along a and y in the plane of a and b, and a Born tensor is that of the atom at its site's listed position, with a row for each direction of the field. An element's sites are numbered in the structure's order.", "The listed frequencies are harmonic, at Γ and transverse, with each degenerate set given once. Stability away from Γ wasn't calculated.", "The remaining notes are on the crystal's structure and ground state.", "The gap in r²SCAN is typically 20 to 30% too narrow, by our tests."], "caution": "Some of these results are doubtful; see the notes after them.", "values": {"static_permittivity": 25.8, "electronic_permittivity": 5.64, "ionic_permittivity": 20.2, "refractive_index": 2.37, "principal_refractive_indices": [2.317, 2.376, 2.429], "birefringence": 0.112, "reflectance_below_the_gap": 0.166, "electronic_polarisability_Å3_per_formula_unit": 11.4, "static_permittivity_tensor": [[17.9, 0, 3.4], [0, 40.8, 0], [3.4, 0, 18.9]], "electronic_permittivity_tensor": [[5.6, 0, 0.26], [0, 5.65, 0], [0.26, 0, 5.67]], "born_charges_e": [{"site": "Lu", "mean": 3.97, "tensor": [[4.06, 0.51, 0.09], [-0.03, 4.17, 0.21], [0.1, -0.09, 3.68]]}, {"site": "Bi", "mean": 5.0, "tensor": [[4.6, -0.43, 0.14], [0.55, 5.02, -0.32], [0.03, 0.91, 5.37]]}, {"site": "O1", "mean": -2.41, "tensor": [[-2.9, 0.26, -0.25], [0.03, -2.39, 0.35], [-0.09, 0.34, -1.96]]}, {"site": "O2", "mean": -2.25, "tensor": [[-1.81, 0.25, -0.12], [0.33, -2.34, 0.45], [-0.13, 0.4, -2.59]]}, {"site": "O3", "mean": -2.21, "tensor": [[-1.48, -0.33, 0.22], [-0.39, -2.15, -0.16], [0.07, -0.09, -2.99]]}, {"site": "O4", "mean": -2.1, "tensor": [[-2.48, -0.64, -0.08], [-0.49, -2.31, -0.43], [0.01, -0.44, -1.5]]}], "infrared_active_frequencies_cm-1": [52, 90, 104, 118, 127, 144, 150, 152, 155, 182, 191, 225, 229, 234, 247, 248, 262, 337, 352, 379, 416, 418, 446, 471, 480, 519, 536, 561, 593, 601, 631, 644, 673], "permittivity_that_each_adds": [8.83, 1.63, 0.54, 0.51, 0.04, 0.89, 0.03, 0.08, 0.27, 0.79, 0.04, 0.39, 0.22, 0.36, 1.15, 0.19, 0.0, 1.05, 0.08, 0.79, 0.86, 0.07, 0.35, 0.24, 0.27, 0.26, 0.0, 0.01, 0.06, 0.15, 0.0, 0.02, 0.01], "other_optical_frequencies_cm-1": [51, 60, 78, 86, 99, 111, 120, 126, 138, 149, 152, 179, 222, 229, 242, 265, 302, 307, 322, 326, 338, 382, 399, 422, 442, 457, 462, 491, 500, 531, 574, 577, 605, 616, 646, 657], "highest_polar_longitudinal_frequency_cm-1": 679}, "structure": {"cell": {"a": 7.676, "b": 5.371, "c": 7.655, "beta": 96.28}, "sites": [["Lu", "4e", 0.1364, 0.2327, 0.3794], ["Bi", "4e", 0.338, 0.7309, 0.1768], ["O", "4e", 0.1036, 0.5154, 0.1702], ["O", "4e", 0.1672, 0.0179, 0.108], ["O", "4e", 0.3272, 0.5855, 0.9235], ["O", "4e", 0.4165, 0.0971, 0.8222]], "relaxed_in": "r²SCAN", "starting_structure": "a guess, made by putting other elements into another crystal's structure, and relaxing or resizing it with learned potentials"}, "ground_state": {"method": "r²SCAN", "program": "dft", "energy_above_hull_meV_per_atom": 0, "magnetic_order": "none"}, "notes_on_the_results": {"notes": ["The least direct gap is only 1.19 eV in r²SCAN, whose gaps are usually too narrow, and spin–orbit coupling is left out, so the electronic permittivity and the figures that follow from it may be far off.", "Of the 20.2 that the ions add to the mean permittivity, 8.83 comes from the vibration at 52 cm⁻¹ (kinetic energy 53% O and 46% Lu) and 1.63 from that at 90 cm⁻¹ (45% Lu, 29% Bi and 26% O). The polar vibrations' mean frequency, weighted by what each adds and taken over inverse squares, is 73 cm⁻¹.", "The lowest optical vibration's kinetic energy is 58% Lu, 30% Bi and 12% O, and the highest one's 98% O.", "The structure's symmetry forbids piezoelectricity."]}, "run_times": {"this_property": ["r²SCAN DFPT Γ-point phonons, permittivity and Born charges with their ground state (24 atoms, 72 k-points, further k-points of its own for the field's response): 12 min on 16 vCPUs (Intel Xeon).", "r²SCAN DFPT Γ-point phonons with their ground state (24 atoms, 280 k-points): 3.6 min on 16 vCPUs (AMD EPYC).", "Together these used 4.2 vCPU-hours."]}}